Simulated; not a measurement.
{"formula": "BaNiPu2S4", "space_group": "Cmcm", "property": "altermagnetism and spin splitting", "method": {"name": "r²SCAN", "program": "dft", "known_error": "Its classing of a given order agreed with a second analysis for all 137 antiferromagnets in our tests, so it is as sure as the calculated order and structure."}, "notes": ["The values leave out spin–orbit coupling.", "The remaining notes are on the crystal's structure and ground state.", "A partly filled 5f shell has several states in r²SCAN, and a calculation can end in one that is up to 0.1 eV per atom above the lowest, with another gap and another ranking of the magnetic orders. In our tests, r²SCAN's volumes for metals with moments on plutonium ran from 6% too small to 10% too large.", "The moments on plutonium are the spins alone, without the orbital moment, which opposes the spin and is usually as large or larger. The real moments on plutonium, and their order, may be quite different, and in many such metals they vanish. With five 5f electrons plutonium's real moment is about 1 μB at most, and with six it is zero, so a larger spin here doesn't mean a larger real moment.", "DFT can miss strong correlation in the 5f bands of plutonium, so the real states at the Fermi level may be quite different.", "r²SCAN can give a metal moments that are too large, or that the real one lacks, and can choose the wrong order."], "caution": "The crystal's structure or ground state is in some doubt; see the notes after the results.", "values": {"is_altermagnet": false, "largest_spin_moment_within_a_sphere_μB": 4.72, "best_other_order_less_best_altermagnet_meV_per_magnetic_atom": -63}, "structure": {"cell": {"a": 4.007, "b": 13.611, "c": 13.587}, "sites": [["Ba", "4c", 0, 0.1027, 0.25], ["Ni", "4c", 0, 0.8373, 0.25], ["Pu", "8f", 0, 0.3648, 0.0609], ["S", "4a", 0, 0, 0], ["S", "4c", 0, 0.4281, 0.25], ["S", "8f", 0, 0.265, 0.6194]], "relaxed_in": "r²SCAN", "starting_structure": "a calculated one from the Alexandria database"}, "ground_state": {"method": "r²SCAN", "program": "dft", "energy_above_hull_meV_per_atom": 36, "magnetic_order": "antiferromagnetic"}, "notes_on_the_results": {"notes": ["In the calculated order, spins are parallel out to 4.03 Å, and opposed in all of the Pu–Pu pairs at 4.07 Å and in none at 5.14 Å. The real crystal's pattern can be another.", "It isn't an altermagnet, since a translation takes one spin's atoms to the other's, which makes the two spins' bands the same at every k-point. Of the orders that were searched, the best altermagnet lies 63 meV per Pu higher. That compares the best order of each sort on the structure and k-points of the search's rougher runs, and so leaves out what each gains by relaxing.", "The remaining notes are on the crystal's structure and ground state.", "The ground state's bands, in r²SCAN, touch or overlap only slightly, and that functional can close a real gap.", "Spin–orbit coupling takes the ground state's density of states at the Fermi level from 0.11 to 0.04 per eV per atom."]}}